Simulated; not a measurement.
{"formula": "Ti15TaO32", "space_group": "P-4m2", "property": "band gap", "method": {"name": "HSE06, without phonons or spin–orbit coupling", "program": "dft", "known_error": "In our tests HSE06 closed several narrow gaps, of up to 0.3 eV, and an optical one of 0.75 eV. A zero can also be false where the real crystal has a lower symmetry."}, "notes": ["No moments were allowed, so a gap that needs them would be missed.", "The calculation keeps the crystal's symmetry, so it could miss a gap that needs orbitals or charges to order, or atoms to pair."], "caution": "The crystal's structure or ground state is in some doubt; see the notes after the results.", "structure": {"cell": {"a": 7.603, "c": 9.606}, "sites": [["Ti", "1a", 0, 0, 0], ["Ti", "2g", 0, 0.5, 0.0017], ["Ti", "4i", 0.2478, 0.2478, 0.5], ["Ti", "4j", 0.2492, 0, 0.7506], ["Ti", "4k", 0.2456, 0.5, 0.7428], ["Ta", "1b", 0.5, 0.5, 0], ["O", "2e", 0, 0, 0.207], ["O", "2f", 0.5, 0.5, 0.2091], ["O", "2g", 0, 0.5, 0.2064], ["O", "2g", 0, 0.5, 0.7915], ["O", "4j", 0.2495, 0, 0.5425], ["O", "4j", 0.2504, 0, 0.9575], ["O", "4k", 0.2491, 0.5, 0.9565], ["O", "4k", 0.2489, 0.5, 0.5418], ["O", "8l", 0.2498, 0.2497, 0.7068]], "relaxed_in": "r²SCAN+U (U = 1.4 eV on Ti)", "starting_structure": "a guess, made by putting other elements into another crystal's structure, and relaxing or resizing it with learned potentials"}, "values": {"band_gap_eV": 0.0, "band_gap_with_spin_orbit_eV": null}, "ground_state": {"method": "r²SCAN+U", "program": "dft", "energy_above_hull_meV_per_atom": 1, "band_gap_eV": 0.0, "band_gap_with_spin_orbit_eV": 0.0, "magnetic_order": "none"}, "notes_on_the_results": {"notes": ["HSE06 with spin–orbit coupling wasn't run.", "The remaining notes are on the crystal's structure and ground state.", "The ground state's Fermi level lies about 0.4 eV above a gap of about 2.8 eV, with 1 electron between them for every 48 atoms. A functional without exact exchange, or a high symmetry, can spread out a carrier that the real crystal traps.", "The crystal comes out as a metal with its U, which suits insulators: a U favours moments, and an order of charges or orbitals that would open a gap can be missed."]}, "run_times": {"this_property": ["HSE06 single point, 2 runs (48 atoms, 32 k-points): 3.8 to 4.6 min each on 32 vCPUs (AMD EPYC)."]}}